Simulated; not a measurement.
{"formula": "W2O3I4", "space_group": "P2/m", "property": "relaxed structure and formation energy", "method": {"name": "r²SCAN+U+rVV10 (U = 3 eV on W)", "program": "dft", "known_error": "On oxides and halides with a U in our tests, it missed measured formation enthalpies by 0.03 eV per atom and volumes by 2% on average. Its competing phases and elements may have used any of our builds. Put on one zero, their energies agreed within 0.13 meV per atom in nine of ten, but about one magnetic run in fifty ended in another state."}, "notes": ["A learned potential took the relaxation's first steps, and DFT finished it. No distortion of lower symmetry was looked for, except any that an order of spins or orbitals brings, so the crystal may be unstable against one.", "The values with spin–orbit coupling rest on a further run, with no atom moved and the spins started along c. All the others leave it out.", "The hull is built from a list of measured and predicted phases of these elements, in the same method. Most of those were relaxed by a learned potential and then loosely by DFT, which in a few left the potential's cell as it was.", "The energies of the metals with a U, and of O₂, F₂ and Cl₂, each have a shift that is fitted to measured formation enthalpies.", "A label such as W1 counts that element's sites, in the structure's order.", "The formation energy is relative to W's fitted energy, O₂'s fitted energy and solid I₂.", "Our list of phases has no other structure of this formula, so none was compared.", "The formation energy isn't corrected for spin–orbit coupling.", "The magnetic orders were compared without spin–orbit coupling, which is strong on W, and can change which is lowest.", "r²SCAN+U+rVV10 can choose the wrong magnetic order, or give one to a crystal that really has none.", "A U can give moments to a compound with one d electron that really has none, as it does the metal SrVO₃, and VO₂, whose ions really pair."], "caution": "Some of these results are doubtful; see the notes after them.", "values": {"formation_energy_eV_per_atom": -1.033, "energy_above_hull_meV_per_atom": 57, "band_gap_eV": 0.0, "states_at_fermi_level_per_eV_per_atom": 0.08, "unenhanced_sommerfeld_coefficient_mJ_per_K2_per_mol_of_atoms": 0.19, "density_g_per_cm3": 6.44, "volume_Å3_per_atom": 26.45, "magnetic_order": "antiferromagnetic", "kind_of_order_is_decided_in_this_method": true, "net_moment_μB_per_formula_unit": 0.0, "band_gap_with_spin_orbit_eV": 0.0, "states_at_fermi_level_with_spin_orbit_per_eV_per_atom": 0.1, "dimensions_of_bonding": 2, "is_polar": false, "nearest_neighbours_Å": {"W–O": 1.83, "W–I": 2.73}, "neighbours": {"W1": "4 O (2 at 1.91 and 2 at 1.98 Å) and 2 I at 2.73 Å [WO₄I₂ octahedron]", "W2": "2 O at 1.83 Å (180° apart) and 4 I at 2.80 Å [WO₂I₄ octahedron, angles 86 to 94°]", "O1": "2 W at 1.91 Å (180° apart)", "O2": "2 W at 1.83 and 1.98 Å (180° apart)", "I1": "1 W at 2.73 Å", "I2": "2 W at 2.80 Å (86° apart)"}, "shortest_distances_of_other_pairs_Å": {"W–W": 3.81}, "lowest_mixture_of_other_formulas": [{"formula": "W17O47", "space_group": "P2/m", "share_of_atoms": 0.454, "formation_energy_eV_per_atom": -2.175, "structure_is_from": "the Materials Project"}, {"formula": "WI3", "space_group": "P3_112", "share_of_atoms": 0.407, "formation_energy_eV_per_atom": -0.254, "structure_is_by_analogy": true}, {"formula": "I2", "share_of_atoms": 0.14}], "energy_above_that_mixture_meV_per_atom": 57}, "structure": {"cell": {"a": 7.614, "b": 3.81, "c": 8.823, "beta": 111.54}, "sites": [["W", "1a", 0, 0, 0], ["W", "1d", 0.5, 0, 0], ["O", "1b", 0, 0.5, 0], ["O", "2m", 0.2599, 0, 0.9996], ["I", "2m", 0.1406, 0, 0.3327], ["I", "2n", 0.3943, 0.5, 0.7492]], "relaxed_in": "r²SCAN+U+rVV10 (U = 3 eV on W)", "before_relaxation": {"source": "a calculated one from the Open Quantum Materials Database", "space_group": "C2/m", "cell": {"a": 15.164, "b": 7.546, "c": 9.294, "beta": 118.76}, "sites": [["W", "4e", 0.25, 0.25, 0], ["W", "4g", 0, 0.2068, 0], ["O", "4i", 0.2651, 0, 0.9995], ["O", "8j", 0.123, 0.2165, 0.9992], ["I", "4i", 0.0818, 0, 0.2741], ["I", "4i", 0.4342, 0, 0.7778], ["I", "8j", 0.1513, 0.2533, 0.6648]]}}, "notes_on_the_results": {"notes": ["The states at the Fermi level are averaged over about 0.1 eV. Its bands overlap so little that this average may be what gives it most of them, so they and the Sommerfeld coefficient are only rough.", "The crystal's relaxation began in space group C2/m with 18 atoms in the primitive cell, and ended within 0.03 Å of the higher symmetry of space group P2/m.", "Through its 4 O and 2 I, W1 shares corners with 4 W (W–O–W 180°). Through its 2 O and 4 I, W2 shares edges with 2 W, and corners with 2 W (W–O–W 180°).", "The strongest bonds, judged by their lengths, form layers, and the shortest contact between those is I–I at 3.96 Å.", "Occupations of the d shells' natural orbitals, out of 1 for each spin, with U = 3 eV on W: W1, majority 0.92, 0.45, 0.42, 0.35, 0.27 and minority 0.42, 0.35, 0.34, 0.23, 0.19; W2, majority 0.98, 0.48, 0.47, 0.42, 0.34 and minority 0.45, 0.39, 0.29, 0.28, 0.11.", "The electrons with a U may settle in several states, and this is the lowest that a search found in this cell.", "Any gap is under 0.05 eV, as the valence and conduction bands touch or nearly do. They are at most 0.01 eV apart.", "A U works against bonds between atoms of Mo or W, and favours moments in their place. In our tests the U stretched the Mo–Mo pairs of four halides 0.6 to 0.7 Å beyond their measured lengths, which r²SCAN alone missed by 0.2 to 0.3. It stretched two other crystals' by 0.2, and left several as they were. In this crystal, atoms of Mo or W have moments, and their polyhedra share edges or faces. Not all such neighbours really bond. But if these do, their moments, their couplings and the gap may be false, and a form with shorter bonds may be more stable. An oxide may also seem much more stable than it is: of 36 with such moments, the U lowered the energy above the hull in 28, and by over 100 meV per atom in 11.", "With spin–orbit coupling any gap is at most 0.01 eV.", "The crystal comes out as a metal with its U, which suits insulators: a U favours moments, and an order of charges or orbitals that would open a gap can be missed."]}, "run_times": {"relaxation_and_ground_state": ["r²SCAN+U+rVV10 single point, 32 runs: from 5 s (18 atoms, 48 k-points, light settings) to 3.1 min (36 atoms, 24 k-points, spin-polarised, light settings) on 16 vCPUs, summing to 19 min.", "r²SCAN+U+rVV10 search for the lowest filling of the orbitals (18 atoms, 9 k-points, spin-polarised, light settings): 39 min on 4 vCPUs (Intel Xeon).", "r²SCAN+U+rVV10 search for the lowest filling of the orbitals (36 atoms, 4 k-points, spin-polarised, light settings): 30 s on 16 vCPUs (AMD EPYC).", "r²SCAN+U+rVV10 relaxation, 9 runs: from 33 s (18 atoms, 96 k-points, 8 steps) to 3.2 min (36 atoms, 120 k-points, spin-polarised, 9 steps) on 16 vCPUs, summing to 14 min.", "r²SCAN+U+rVV10 relaxation (36 atoms, 98 k-points, spin-polarised, 2 steps): 11 min on 16 vCPUs (AMD EPYC).", "r²SCAN+U+rVV10 single point, 3 runs (spin-polarised, light settings): from 37 s to 85 s (both of those: 36 atoms, 24 k-points) on 16 vCPUs, summing to 3.3 min.", "r²SCAN+U+rVV10 single point with band energies, 2 runs (18 atoms, 192 k-points, spin-polarised): 24 s (bands at 21 k-points) and 2.2 min (bands at 172 k-points) on 16 vCPUs.", "r²SCAN+U+rVV10 single point with density of states (18 atoms, 40 k-points, 320-point k-mesh for the density of states, spin-polarised): 41 s on 16 vCPUs (AMD EPYC).", "r²SCAN+U+rVV10+SOC single point with density of states (18 atoms, 40 k-points, 320-point k-mesh for the density of states): 8.6 min on 16 vCPUs (AMD EPYC).", "r²SCAN+U+rVV10+SOC single point with band energies (18 atoms, 40 k-points, bands at 15 k-points): 38 s on 16 vCPUs (AMD EPYC).", "Together these used 18 vCPU-hours."]}}